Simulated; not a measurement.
{"formula": "AgTeO3", "space_group": "P2_1/c", "property": "spin–orbit splittings at the band edges", "method": {"name": "r²SCAN with spin–orbit coupling", "program": "dft", "known_error": "In our tests on 11 semiconductors with no atom heavier than tellurium, r²SCAN's split-off energies were typically 5% under the measured ones (in Carrier and Wei, arXiv:cond-mat/0403409), while its gaps are usually too narrow, and its spin splittings have had only one test against measurement (Sakano et al., arXiv:1205.3005)."}, "notes": ["The bands, and so the gap, were made self-consistent with spin–orbit coupling, with no atom moved.", "The crystal has an inversion, which with time reversal keeps every level twofold, so no band's spins are split.", "Coordinates of k are in the reciprocal axes of the conventional cell.", "The remaining notes are on the crystal's structure and ground state.", "r²SCAN puts Cu's and Ag's filled d levels too high, so such a compound's gap is typically 0.8 to 1.5 eV too narrow, and can close."], "structure": {"cell": {"a": 5.963, "b": 11.628, "c": 9.058, "beta": 118.91}, "sites": [["Ag", "4e", 0.0689, 0.1749, 0.2188], ["Ag", "4e", 0.1051, 0.6427, 0.0351], ["Te", "4e", 0.4092, 0.1242, 0.0071], ["Te", "4e", 0.4282, 0.5747, 0.8128], ["O", "4e", 0.0894, 0.1871, 0.9395], ["O", "4e", 0.2743, 0.042, 0.4841], ["O", "4e", 0.2745, 0.5367, 0.445], ["O", "4e", 0.3597, 0.1459, 0.7751], ["O", "4e", 0.3884, 0.7399, 0.915], ["O", "4e", 0.4785, 0.0891, 0.2362]], "relaxed_in": "r²SCAN", "starting_structure": "a calculated one from the Materials Project"}, "values": {"r²SCAN_gap_without_the_coupling_eV": 2.3, "r²SCAN_gap_with_the_coupling_eV": 2.25, "valence_top_at": "zone-boundary point k = (0.5, 0, 0)", "conduction_bottom_at": "near k = (0.17, 0, −0.33)", "valence_spin_splitting_meV": 0, "valence_spin_splitting_coefficient_α_eV_Å": 0, "conduction_spin_splitting_meV": 0, "conduction_spin_splitting_coefficient_α_eV_Å": 0}, "ground_state": {"method": "r²SCAN", "program": "dft", "energy_above_hull_meV_per_atom": 0, "magnetic_order": "none"}, "notes_on_the_results": {"notes": ["Without the coupling, neither edge is a threefold level that lies clear of the other bands, so no split-off energy is given."]}, "run_times": {"this_property": ["r²SCAN+SOC single point with band energies (40 atoms, 24 k-points, with a search for the band edges over many further k-points): 2.5 min on 16 vCPUs (Intel Xeon)."]}}